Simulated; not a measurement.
{"property": "hyperfine couplings of a paramagnetic defect, as ESR and ENDOR would see them", "host": "wurtzite GaN", "formula": "GaN", "defect": "Mn on a site of Ga next to Sc on a site of Ga", "symbol": "Mn_Ga–Sc_Ga", "charge": 2, "spin_S": "1", "method": "Every coupling is calculated by DFT, and not measured, in the plane-wave PAW program VASP 6.6.1 (a patched build), with the tensors as in Szász, Hornos, Marsman and Gali (Phys. Rev. B 88, 075202). Each is under its method's name: the screened hybrid HSE06; DD-PBE0, an unscreened hybrid with a share of 1/ε∞ = 0.184 of exact exchange (with ε∞ from r²SCAN in our DFT code); the meta-GGA r²SCAN; or the GGA PBEsol. With less exact exchange a trapped carrier tends to spread further. The cell has 156 sites, on r²SCAN's lattice from our DFT code, with the Γ point alone, a cutoff of 405 eV and the PAW files Ga_d_GW, Mn_pv, N and Sc_sv. The starting structure and the spin came from an earlier search over sites, shapes and spins, in r²SCAN and HSE06 in our DFT code. HSE06 relaxed it at that spin, aiming at forces under 0.05 eV/Å. Each method was then made self-consistent at that one structure and spin, from HSE06's orbitals. To show the one k-point's error, which is probably smaller in the hybrids, PBEsol was also run on a 2×2×2 Monkhorst–Pack mesh. The contact term includes VASP's perturbative term for the core's polarisation at Mn, N and Sc, which VASP finds with a GGA's potential in every method. It leaves out the frozen core's polarisation at Ga. No zero-field splitting is given, since this method can't give one for spins on heavier atoms or on separate anions. The calculation is scalar-relativistic, with no spin–orbit coupling, and so has no g shift and no orbital term. It has no vibrations either. Nuclear spins, moments and abundances are from EasySpin's table, after Stone (IAEA INDC(NDS)-0658 and 0650).", "lab_check": "For transition-metal guests' own nuclei, the method missed its check against 28 measured couplings: HSE06's median error in a coupling's size was 39%, with 8 within 30%. DD-PBE0's was 39%, r²SCAN's 51% and PBEsol's 48%. Even the 16 d³ and d⁵ ions of V to Fe, which have little orbital moment, were all too small in size in HSE06, by 30 to 57%. The 5 d⁷ and d⁸ ions of Co, Ni and Cu, whose orbital term is left out, were all too large, by 15 to 216%. For nuclei other than transition-metal guests' own, the method passed its check against 73 measured couplings of 45 centres: HSE06's median error in a coupling's size was 7%, with 65 within 30%. DD-PBE0's was 7%, r²SCAN's 10% and PBEsol's 19%. HSE06's median error in 16 measured quadrupole couplings' sizes was 8%, and 58 of 71 centres had the point group of their source's model. Signs weren't checked, and many of the measured values were read from abstracts or from others' tables. Another 8 measured centres have no finished calculation.", "known_error": "In tests in HSE06 on a few centres, the largest coupling of the atom with the most spin changed by up to 7% in a cell twice as large (5 centres, in SiC, AlN, Si₃N₄ and HfO₂), by up to 3% with a higher cutoff and finer grids (9 centres), and by under 1% when relaxed further (10). In the first two of those tests, weaker couplings changed by up to 11% and 6%. All of those were at the Γ point. For five more centres in smaller cells of InGaZnO₄, In₂O₃ and ZnO, three of them at a mean-value point, the higher cutoff and finer grids changed none by over 4%. In narrower gaps the spin reaches further, and the errors are larger: for Se⁺ in Si, in PBEsol, 512 sites on a mesh changed the nearest Si's coupling by about 20%, and a weaker one by over a factor of two. Each PAW file was tested on a few small radicals or free ions, against all-electron X2C in PySCF in the same functional, with the coupling's operator by our own code. Each isotope below has VASP's error in a for the worst test with s-like spin, and for the worst with pure p or d spin, whose a comes from polarisation alone, where there was such a test. Those errors are percentages of the all-electron HSE06 value, and a positive one lies on the side away from zero. With p or d spin, much of r²SCAN's and PBEsol's difference from HSE06 in a is this error in the core's treatment, so b and the atoms' spins compare the functionals more fairly. The field gradients weren't tested in that way. Quadrupole couplings of B, Zn, Ga, Ge and In may be somewhat off. Searching 61 defects again, with three times the random moves, found a lower state at 7 of their 183 stable charges (4%).", "definitions": "Couplings are for H = S·A·I, with the state's whole spin S, and include the sign of the isotope's magnetic moment. The isotropic part a is the contact term. The axial part b is half of the dipolar principal value of largest size, so an axial tensor has a + 2b along its axis and a − b across it. At g = 2, 28.0 MHz splits a line by 1 mT. Vzz is the electric field gradient's principal value of largest size, and η is |Vxx − Vyy|/|Vzz|. In the methods other than HSE06, b and Vzz are from the principal values whose axes lie nearest to HSE06's. An atom's spin is the net spin, in electrons, of all the space that is nearer to it than to any other atom, so a vacancy's is shared among its neighbours. The parts by angular momentum are those within its PAW sphere, which misses much of a diffuse orbital and can take in some of a neighbour's. Places are in Å from the defect's middle. They and the axes are in the Cartesian frame of the primitive cell below. A small v is a vacancy.", "notes": ["Spin lies in the d shell of Mn. Except in high-spin d⁵ and octahedral d³, the missing orbital term can change its couplings by up to a factor of three, or even their sign."], "structure_in_HSE06": {"in_words": "One Mn lies on a 4-fold site of Ga, with 4 N at 1.78 to 1.81 Å. One Sc lies on a 4-fold site of Ga, with 4 N at 2.04 to 2.14 Å. Those two atoms are 3.18 Å apart.", "atoms_as_element_x_y_z_spin": ["Mn 0.00 -0.93 -1.29 2.19", "Sc 0.00 0.93 1.29 0.01", "N 0.00 -1.05 0.49 -0.04", "N -1.49 -1.77 -1.86 -0.07", "N 1.49 -1.77 -1.86 -0.07", "N 0.00 0.81 -1.80 -0.08", "N 1.68 1.91 0.68 0.00", "N -1.68 1.91 0.68 0.00", "N 0.00 0.94 3.34 0.00"]}, "spin_on_all_atoms_by_element": {"HSE06": {"Ga": 0.09, "Mn": 2.19, "N": -0.3, "Sc": 0.01}, "DD-PBE0": {"Ga": 0.1, "Mn": 2.05, "N": -0.15, "Sc": 0.01}, "r²SCAN": {"Ga": 0.11, "Mn": 1.94, "N": -0.06, "Sc": 0.01}, "PBEsol": {"Ga": 0.12, "Mn": 1.74, "N": 0.12, "Sc": 0.02}, "PBEsol on the mesh": {"Ga": 0.12, "Mn": 1.73, "N": 0.14, "Sc": 0.02}}, "isotopes": {"⁵⁵Mn": {"I": "5/2", "γ/2π_MHz/T": 10.529, "Q_barn": 0.33, "natural_abundance_percent": 100.0, "tests_on_radicals": {"with pure d spin": {"all_electron_a_in_HSE06_MHz": -291, "VASP's_error_percent": {"HSE06": -9, "r²SCAN": 13, "PBEsol": 0}}}}, "⁴⁵Sc": {"I": "7/2", "γ/2π_MHz/T": 10.359, "Q_barn": -0.22, "natural_abundance_percent": 100.0, "tests_on_radicals": {"with pure d spin": {"all_electron_a_in_HSE06_MHz": -230, "VASP's_error_percent": {"HSE06": 3, "r²SCAN": -24, "PBEsol": 4}}, "with s-like spin": {"all_electron_a_in_HSE06_MHz": 1569, "VASP's_error_percent": {"HSE06": -4, "r²SCAN": 1, "PBEsol": -4}}, "VASP's_error_in_b_in_HSE06_percent": 13}}, "⁶⁹Ga": {"I": "3/2", "γ/2π_MHz/T": 10.248, "Q_barn": 0.171, "natural_abundance_percent": 60.108, "tests_on_radicals": {"with s-like spin": {"all_electron_a_in_HSE06_MHz": 1783, "VASP's_error_percent": {"HSE06": -1, "r²SCAN": -3, "PBEsol": 0}}, "with pure p spin": {"all_electron_a_in_HSE06_MHz": -310, "VASP's_error_percent": {"HSE06": 22, "r²SCAN": 31, "PBEsol": 5}}, "VASP's_error_in_b_in_HSE06_percent": -2}}, "¹⁴N": {"I": "1", "γ/2π_MHz/T": 3.078, "Q_barn": 0.02044, "natural_abundance_percent": 99.632, "tests_on_radicals": {"with s-like spin": {"all_electron_a_in_HSE06_MHz": 127, "VASP's_error_percent": {"HSE06": 2, "r²SCAN": 13, "PBEsol": 5}}, "with pure p spin": {"all_electron_a_in_HSE06_MHz": 26.2, "VASP's_error_percent": {"HSE06": 6, "r²SCAN": 67, "PBEsol": 22}}, "VASP's_error_in_b_in_HSE06_percent": 3}}}, "about_the_shells": "No symmetry was imposed on the runs. The approximate point group has those of the crystal's operations that keep the nearby atoms within 0.07 Å (0.2 Å in a flexible network, if its bonds match), and the main spins and their couplings within 15%, in HSE06 or on a mesh if one was run. Spins and tensors are averaged over it, since the supercell and its k-point often have less symmetry than the defect. Where they split like nuclei by more than that, the group found is too low. A shell is the nuclei of one element that lie about as far from the defect's middle and whose principal values match within about 5% of the largest, by symmetry or by chance. Its values are their mean, and its place, neighbours and axis are those of one of them. Only the defect's own atoms, those with the most spin and the most strongly coupled are given, and none that lies nearly as close to the defect's image in the next cell. The values are for one frozen structure, whose spin can be gathered on fewer atoms than ESR finds. A real centre that hops or tunnels between like distortions shows their average, and one on another of the host's sites may differ.", "approximate_point_group": "Cs", "shells": [{"nucleus": "⁵⁵Mn", "count": 1, "role": "the defect's own and the one with the most spin in HSE06", "place_Å": "0.00 -0.93 -1.29", "neighbours": "4 N at 1.78 to 1.81 Å", "spin_on_each_atom": {"HSE06": 2.194, "DD-PBE0": 2.05, "r²SCAN": 1.941, "PBEsol": 1.742, "PBEsol on the mesh": 1.731}, "spin_in_its_sphere_in_HSE06": {"s": 0.016, "p": -0.009, "d": 2.161}, "isotropic_a_MHz": {"HSE06": -72.7, "DD-PBE0": -78.6, "r²SCAN": -57.6, "PBEsol": -83.6, "PBEsol on the mesh": -83.1}, "core's_part_of_a_in_HSE06_MHz": -270, "axial_b_MHz": {"HSE06": -6.06, "DD-PBE0": -6.33, "r²SCAN": -5.68, "PBEsol": -6.39, "PBEsol on the mesh": -6.64}, "principal_values_in_HSE06_MHz": [-84.8, -68.8, -64.5], "axis_of_b_in_HSE06": "0.00 0.95 -0.32", "quadrupole_coupling_eQVzz/h_MHz": {"HSE06": 7.32, "DD-PBE0": 7.31, "r²SCAN": 8.07, "PBEsol": 7.33, "PBEsol on the mesh": 7.64}, "η_in_HSE06": 0.23}, {"nucleus": "⁴⁵Sc", "count": 1, "role": "the defect's own", "place_Å": "0.00 0.93 1.29", "from_the_nearest_atom_with_the_most_spin_Å": 3.18, "neighbours": "4 N at 2.04 to 2.14 Å", "spin_on_each_atom": {"HSE06": 0.009, "DD-PBE0": 0.01, "r²SCAN": 0.012, "PBEsol": 0.016, "PBEsol on the mesh": 0.016}, "spin_in_its_sphere_in_HSE06": {"s": 0.002, "p": 0.001, "d": 0.008}, "isotropic_a_MHz": {"HSE06": 8.68, "DD-PBE0": 8.93, "r²SCAN": 9.8, "PBEsol": 9.39, "PBEsol on the mesh": 9.71}, "core's_part_of_a_in_HSE06_MHz": -0.55, "axial_b_MHz": {"HSE06": 0.82, "DD-PBE0": 0.87, "r²SCAN": 0.84, "PBEsol": 1.0, "PBEsol on the mesh": 0.97}, "principal_values_in_HSE06_MHz": [10.3, 8.48, 7.24], "axis_of_b_in_HSE06": "0.00 0.77 0.64", "quadrupole_coupling_eQVzz/h_MHz": {"HSE06": -10.7, "DD-PBE0": -10.7, "r²SCAN": -10.4, "PBEsol": -10.9, "PBEsol on the mesh": -11.0}, "η_in_HSE06": 0.55}, {"nucleus": "⁶⁹Ga", "count": 2, "place_Å": "1.67 1.88 -1.24", "from_the_nearest_atom_with_the_most_spin_Å": 3.27, "neighbours": "4 N at 1.92 to 2.06 Å", "spin_on_each_atom": {"HSE06": 0.007, "DD-PBE0": 0.007, "r²SCAN": 0.008, "PBEsol": 0.009, "PBEsol on the mesh": 0.009}, "spin_in_its_sphere_in_HSE06": {"s": 0.003, "p": 0.005}, "isotropic_a_MHz": {"HSE06": 26.9, "DD-PBE0": 25.4, "r²SCAN": 28.3, "PBEsol": 27.6, "PBEsol on the mesh": 26.8}, "axial_b_MHz": {"HSE06": 1.48, "DD-PBE0": 1.62, "r²SCAN": 1.76, "PBEsol": 1.99, "PBEsol on the mesh": 1.99}, "principal_values_in_HSE06_MHz": [29.8, 25.4, 25.4], "axis_of_b_in_HSE06": "0.74 0.65 0.19", "quadrupole_coupling_eQVzz/h_MHz": {"HSE06": 31.9, "DD-PBE0": 31.6, "r²SCAN": 30.4, "PBEsol": 29.8, "PBEsol on the mesh": 29.7}, "η_in_HSE06": 0.17}, {"nucleus": "⁶⁹Ga", "count": 2, "place_Å": "-3.21 -0.87 -1.23", "from_the_nearest_atom_with_the_most_spin_Å": 3.21, "neighbours": "4 N at 1.92 to 2.04 Å", "spin_on_each_atom": {"HSE06": 0.008, "DD-PBE0": 0.008, "r²SCAN": 0.009, "PBEsol": 0.01, "PBEsol on the mesh": 0.01}, "spin_in_its_sphere_in_HSE06": {"s": 0.003, "p": 0.006}, "isotropic_a_MHz": {"HSE06": 25.7, "DD-PBE0": 23.8, "r²SCAN": 26.4, "PBEsol": 25.0, "PBEsol on the mesh": 25.3}, "axial_b_MHz": {"HSE06": 1.76, "DD-PBE0": 1.93, "r²SCAN": 2.1, "PBEsol": 2.41, "PBEsol on the mesh": 2.41}, "principal_values_in_HSE06_MHz": [29.2, 24.0, 23.8], "axis_of_b_in_HSE06": "0.90 -0.34 -0.29", "quadrupole_coupling_eQVzz/h_MHz": {"HSE06": 29.2, "DD-PBE0": 29.0, "r²SCAN": 27.9, "PBEsol": 27.7, "PBEsol on the mesh": 27.6}, "η_in_HSE06": 0.11}, {"nucleus": "⁶⁹Ga", "count": 2, "place_Å": "1.58 -3.71 -1.23", "from_the_nearest_atom_with_the_most_spin_Å": 3.2, "neighbours": "4 N at 1.92 to 2.04 Å", "spin_on_each_atom": {"HSE06": 0.008, "DD-PBE0": 0.008, "r²SCAN": 0.009, "PBEsol": 0.009, "PBEsol on the mesh": 0.009}, "spin_in_its_sphere_in_HSE06": {"s": 0.003, "p": 0.006}, "isotropic_a_MHz": {"HSE06": 25.4, "DD-PBE0": 23.3, "r²SCAN": 25.4, "PBEsol": 23.1, "PBEsol on the mesh": 24.6}, "axial_b_MHz": {"HSE06": 1.78, "DD-PBE0": 1.94, "r²SCAN": 2.08, "PBEsol": 2.38, "PBEsol on the mesh": 2.37}, "principal_values_in_HSE06_MHz": [29.0, 23.8, 23.5], "axis_of_b_in_HSE06": "-0.15 0.95 -0.28", "quadrupole_coupling_eQVzz/h_MHz": {"HSE06": 28.6, "DD-PBE0": 28.3, "r²SCAN": 27.3, "PBEsol": 27.0, "PBEsol on the mesh": 26.9}, "η_in_HSE06": 0.17}, {"nucleus": "⁶⁹Ga", "count": 2, "place_Å": "-1.58 -1.81 -3.90", "from_the_nearest_atom_with_the_most_spin_Å": 3.18, "neighbours": "4 N at 1.92 to 2.04 Å", "spin_on_each_atom": {"HSE06": 0.008, "DD-PBE0": 0.008, "r²SCAN": 0.009, "PBEsol": 0.01, "PBEsol on the mesh": 0.01}, "spin_in_its_sphere_in_HSE06": {"s": 0.003, "p": 0.006}, "isotropic_a_MHz": {"HSE06": 25.0, "DD-PBE0": 23.7, "r²SCAN": 26.3, "PBEsol": 25.6, "PBEsol on the mesh": 25.5}, "axial_b_MHz": {"HSE06": 1.98, "DD-PBE0": 2.14, "r²SCAN": 2.29, "PBEsol": 2.59, "PBEsol on the mesh": 2.61}, "principal_values_in_HSE06_MHz": [28.9, 23.1, 22.9], "axis_of_b_in_HSE06": "0.19 0.11 0.97", "quadrupole_coupling_eQVzz/h_MHz": {"HSE06": 31.4, "DD-PBE0": 31.1, "r²SCAN": 30.2, "PBEsol": 29.7, "PBEsol on the mesh": 29.8}, "η_in_HSE06": 0.07}, {"nucleus": "⁶⁹Ga", "count": 1, "place_Å": "0.00 0.93 -3.88", "from_the_nearest_atom_with_the_most_spin_Å": 3.19, "neighbours": "4 N at 1.92 to 2.08 Å", "spin_on_each_atom": {"HSE06": 0.007, "DD-PBE0": 0.008, "r²SCAN": 0.009, "PBEsol": 0.009, "PBEsol on the mesh": 0.009}, "spin_in_its_sphere_in_HSE06": {"s": 0.003, "p": 0.005}, "isotropic_a_MHz": {"HSE06": 23.5, "DD-PBE0": 22.2, "r²SCAN": 25.2, "PBEsol": 25.1, "PBEsol on the mesh": 23.4}, "axial_b_MHz": {"HSE06": 1.75, "DD-PBE0": 1.9, "r²SCAN": 2.07, "PBEsol": 2.32, "PBEsol on the mesh": 2.36}, "principal_values_in_HSE06_MHz": [27.0, 21.8, 21.6], "axis_of_b_in_HSE06": "0.00 -0.23 0.97", "quadrupole_coupling_eQVzz/h_MHz": {"HSE06": 35.9, "DD-PBE0": 35.6, "r²SCAN": 34.5, "PBEsol": 33.9, "PBEsol on the mesh": 34.0}, "η_in_HSE06": 0.03}, {"nucleus": "¹⁴N", "count": 2, "place_Å": "-1.49 -1.77 -1.86", "from_the_nearest_atom_with_the_most_spin_Å": 1.8, "neighbours": "1 Mn at 1.80 Å and 3 Ga at 2.04 Å", "spin_on_each_atom": {"HSE06": -0.072, "DD-PBE0": -0.042, "r²SCAN": -0.019, "PBEsol": 0.013, "PBEsol on the mesh": 0.014}, "spin_in_its_sphere_in_HSE06": {"s": -0.004, "p": -0.064}, "isotropic_a_MHz": {"HSE06": -3.25, "DD-PBE0": -2.49, "r²SCAN": -1.4, "PBEsol": -1.4, "PBEsol on the mesh": -1.44}, "core's_part_of_a_in_HSE06_MHz": 2.27, "axial_b_MHz": {"HSE06": -2.48, "DD-PBE0": -2.02, "r²SCAN": -1.6, "PBEsol": -1.24, "PBEsol on the mesh": -1.27}, "principal_values_in_HSE06_MHz": [-8.2, -0.98, -0.55], "axis_of_b_in_HSE06": "0.84 0.44 0.31", "quadrupole_coupling_eQVzz/h_MHz": {"HSE06": 1.27, "DD-PBE0": 1.12, "r²SCAN": 0.94, "PBEsol": 0.63, "PBEsol on the mesh": 0.65}, "η_in_HSE06": 0.16}], "agreement_between_methods": {"about": "Each is against HSE06. The overlap is 1 − Σ|s − s′|/Σ(|s| + |s′|) over all atoms, and is 1 where their spins are the same. The counts and the mean are over the shells above that have a principal value of 5 MHz or more in HSE06, and the mean is of the changes' sizes, in the principal value whose axis lies nearest to that of HSE06's largest.", "DD-PBE0": {"overlap_of_the_atoms'_spins": 0.94, "shells_with_the_same_sign_of_a": "8 of 8", "same_strongest_shell": true, "mean_change_in_the_largest_principal_value_percent": 7}, "r²SCAN": {"overlap_of_the_atoms'_spins": 0.89, "shells_with_the_same_sign_of_a": "8 of 8", "same_strongest_shell": true, "mean_change_in_the_largest_principal_value_percent": 13}, "PBEsol": {"overlap_of_the_atoms'_spins": 0.81, "shells_with_the_same_sign_of_a": "8 of 8", "same_strongest_shell": true, "mean_change_in_the_largest_principal_value_percent": 13}}, "host_crystal": {"space_group": "P6_3mc", "primitive_cell_Å": ["3.1839 0.0000 0.0000", "-1.5920 2.7574 0.0000", "0.0000 0.0000 5.1846"], "supercell_matrix": [[3, -1, 1], [-2, -3, 2], [1, -2, -2]], "nearest_image_Å": 12.6}, "run_times": ["a rough start in PBEsol or PBEsol+U, an HSE06 relaxation, and the couplings in HSE06 and then in the three other methods, and in PBEsol on a mesh, in VASP (156 atoms): 6,498 s on 32 vCPUs (Intel Xeon)."]}